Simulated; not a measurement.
{"formula": "SrTiO3", "space_group": "Pm-3m", "property": "relaxed structure and ground state", "method": {"name": "r²SCAN", "program": "dft", "in_general": "The crystal is relaxed with density functional theory in a plane-wave PAW code, using r²SCAN, a meta-GGA functional, with spin. DFT starts from a learned potential's guess (PET-MAD or PET-OMat) where that lies near the starting structure, and from the starting structure too where the guess goes far. A few collinear magnetic orders are tried wherever a moment survives, and the relaxation keeps the starting symmetry unless such an order lowers it. All this is at 0 K, for perfectly ordered crystals, without zero-point energy, spin–orbit coupling, a Hubbard U or long-range dispersion forces."}, "structure": {"cell": {"a": 3.907}, "sites": [["Sr", "1a", 0, 0, 0], ["Ti", "1b", 0.5, 0.5, 0.5], ["O", "3c", 0, 0.5, 0.5]], "relaxed_in": "r²SCAN", "starting_structure": "a measured one from the Crystallography Open Database", "before_relaxation": {"space_group": "Pm-3m", "cell": {"a": 3.905}, "sites": [["Sr", "1a", 0, 0, 0], ["Ti", "1b", 0.5, 0.5, 0.5], ["O", "3c", 0, 0.5, 0.5]]}}, "values": {"volume_Å3_per_atom": 11.93, "density_g_per_cm3": 5.11, "formation_energy_eV_per_atom": -3.453, "cohesive_energy_eV_per_atom": 6.45, "band_gap_eV": 2.26, "least_direct_gap_eV": 2.63, "magnetic_order": "none"}, "measured": ["Measured at an unlisted temperature: a = 3.905 Å (Longo et al., Physical Chemistry Chemical Physics, 2010; COD 7212245). The relaxed volume is 0.1% larger."], "notes_on_the_results": {"notes": ["Relaxed SrTiO₃: space group Pm-3m, 5 atoms in the primitive cell, 11.93 Å³ per atom, 5.11 g/cm³", "Neighbours: Sr has 12 O at 2.76 Å [SrO₁₂ cuboctahedron]. Ti has 6 O at 1.95 Å [TiO₆ octahedron]. O has 2 Ti at 1.95 Å (180° apart) and 4 Sr at 2.76 Å. The shortest Sr–Ti distance is 3.38 Å, Sr–Sr 3.91 Å and Ti–Ti 3.91 Å.", "Formation energy: −3.453 eV per atom, from fcc Sr (space group Fm-3m, ferromagnetic in r²SCAN, unlike the real metal; the moments lower it by about 8 meV per atom), ω-Ti (space group P6/mmm, lower in r²SCAN than its usual form) and O₂ molecules.", "Magnetism: no moments survive from a start with parallel spins.", "Band gap (r²SCAN): 2.26 eV, indirect, from R to Γ. The least direct gap is 2.63 eV, at Γ."]}, "run_times": {"this_calculation": ["r²SCAN single point, 2 runs (5 atoms): 7 s (686 k-points) and 12 s (128 k-points, spin-polarised) on 4 vCPUs (Intel Xeon).", "r²SCAN relaxation (5 atoms, 128 k-points, 3 steps): 11 s on 4 vCPUs (Intel Xeon).", "r²SCAN single point with band energies, 2 runs (5 atoms, 128 k-points): 5 s (bands at 4 k-points) and 7 s (bands at 44 k-points) on 4 vCPUs (Intel Xeon).", "Together these used 2.8 vCPU-minutes."]}}